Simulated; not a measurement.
{"formula": "Cs2RbScBr6", "space_group": "Pmmn", "property": "Bader charges", "method": {"name": "r²SCAN+rVV10, with Bader's analysis of the density", "program": "our DFT code", "known_error": "In our tests on over 100 crystals, our DFT code's and VASP's mean charges of an element differed by 0.01 e in the median, and by about 0.3 e at most, in perchlorates, where our DFT code's match a calculation with all the electrons."}, "notes": ["A Bader charge is not an oxidation state: in a salt it's usually smaller, and in an alloy it also counts how the atoms share the space.", "Our own script averages the atoms' charges, and gives any maximum of the density on a bond between two like atoms of a non-metal or metalloid to those atoms.", "The remaining notes are on the crystal's structure and ground state.", "The gap of a halide in r²SCAN+rVV10 is typically 25 to 35% too narrow, by our tests."], "structure": {"origin_choice": 2, "cell": {"a": 7.83, "b": 11.563, "c": 8.797}, "sites": [["Cs", "4e", 0.25, 0.0215, 0.2035], ["Rb", "2a", 0.25, 0.25, 0.7043], ["Sc", "2b", 0.25, 0.75, 0.7894], ["Br", "4e", 0.25, 0.5217, 0.7907], ["Br", "4f", 0.5085, 0.25, 0.4179], ["Br", "4f", 0.5151, 0.25, 0.9926]], "relaxed_in": "r²SCAN+rVV10", "starting_structure": "a calculated one from the Alexandria database"}, "values": {"mean_charges_e": {"Cs": 0.87, "Rb": 0.84, "Sc": 1.94, "Br": -0.75}, "mean_basin_volumes_Å3": {"Cs": 40.8, "Rb": 27.4, "Sc": 10.2, "Br": 41.6}}, "ground_state": {"method": "r²SCAN+rVV10", "program": "our DFT code", "energy_above_hull_meV_per_atom": 34, "magnetic_order": "none"}, "notes_on_the_results": {"notes": ["The basins leave out 7% of the cell, where the density is under 0.001 electrons per bohr³."]}, "run_times": {"this_property": ["Our DFT code, r²SCAN+rVV10 single point with Bader charges (20 atoms, 72 k-points): 13 s on 16 vCPUs (Intel Xeon)."]}}